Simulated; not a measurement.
{"formula": "NbAl3", "space_group": "I4/mmm", "property": "relaxed structure and ground state", "method": {"name": "optB86b-vdW", "program": "VASP 6.6.1", "in_general": "The crystal is relaxed with density functional theory in VASP, a plane-wave PAW code, using optB86b-vdW, a nonlocal van der Waals functional, with spin. DFT starts from a learned potential's guess (PET-MAD or PET-OMat) where that lies near the starting structure, and from the starting structure too where the guess goes far. A few collinear magnetic orders are tried wherever a moment survives, and the relaxation keeps the starting symmetry unless such an order lowers it. All this is at 0 K, for perfectly ordered crystals, without zero-point energy, spin–orbit coupling or a Hubbard U. VASP gives the energies, forces and stresses, and our own optimiser moves the atoms and the cell, with the stress corrected for the finite cutoff."}, "structure": {"cell": {"a": 3.84, "c": 8.609}, "sites": [["Nb", "2a", 0, 0, 0], ["Al", "2b", 0, 0, 0.5], ["Al", "4d", 0, 0.5, 0.25]], "relaxed_in": "optB86b-vdW", "starting_structure": "a calculated one from the Materials Project", "before_relaxation": {"space_group": "I4/mmm", "cell": {"a": 3.834, "c": 8.585}, "sites": [["Nb", "2a", 0, 0, 0], ["Al", "2b", 0, 0, 0.5], ["Al", "4d", 0, 0.5, 0.25]]}}, "values": {"volume_Å3_per_atom": 15.87, "density_g_per_cm3": 4.55, "formation_energy_eV_per_atom": -0.423, "band_gap_eV": 0.0, "magnetic_order": "none"}, "notes_on_the_results": {"notes": ["Relaxed NbAl₃: space group I4/mmm, 4 atoms in the primitive cell, 15.87 Å³ per atom, 4.55 g/cm³", "Neighbours: Nb has 12 Al (4 at 2.72 and 8 at 2.88 Å) [cuboctahedron]. Al1 has 4 Nb at 2.72 Å and 8 Al at 2.88 Å [cuboctahedron]. Al2 has 8 Al (4 at 2.72 and 4 at 2.88 Å) and 4 Nb at 2.88 Å [cuboctahedron]. The shortest Nb–Nb distance is 3.84 Å.", "Formation energy: −0.423 eV per atom, from bcc Nb (space group Im-3m) and fcc Al (space group Fm-3m).", "Magnetism: no moments survive from a start with parallel spins.", "Band gap (optB86b-vdW): none, as the valence and conduction bands overlap, by at least 0.32 eV. The density of states at the Fermi level, averaged over about 0.1 eV, is 0.15 per eV per atom."]}, "run_times": {"this_calculation": ["VASP, optB86b-vdW single point (4 atoms, 75 k-points, spin-polarised, light settings): 16 s on 16 vCPUs (Intel Xeon).", "The learned potential PET-OMat, finite-difference Hessian to precondition DFT's relaxation, 2 runs (4 atoms): 11 s each on 4 vCPUs (AMD EPYC).", "VASP, optB86b-vdW relaxation, 2 runs (4 atoms, 3 steps): 41 s (288 k-points) and 2.0 min (2,025 k-points) on 16 vCPUs (AMD EPYC).", "VASP, optB86b-vdW single point with band energies (4 atoms, 800 k-points, bands at 737 k-points): 90 s on 16 vCPUs (AMD EPYC).", "Together these used 73 vCPU-minutes."]}}